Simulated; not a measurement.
{"formula": "AcCdSbO", "space_group": "P4/nmm", "property": "relaxed structure and formation energy", "method": {"name": "r²SCAN", "program": "dft", "known_error": "On compounds other than oxides and halides in our tests, it missed measured formation enthalpies by 0.06 eV per atom and volumes by 1.6% on average."}, "notes": ["A learned potential took the relaxation's first steps, and DFT finished it. No distortion of lower symmetry was looked for, except any that an order of spins or orbitals brings, so the crystal may be unstable against one.", "The values with spin–orbit coupling rest on a further run, with no atom moved. All the others leave it out.", "The hull is built from a list of measured and predicted phases of these elements, in the same method. Most of those were relaxed by a learned potential and then loosely by DFT, which in a few left the potential's cell as it was.", "The formation energy is relative to fcc Ac, hcp Cd, rhombohedral Sb and O₂ molecules.", "Our list of phases has no other structure of this formula, so none was compared.", "Actinium has no stable isotope, so this crystal is radioactive.", "With spin–orbit coupling a gap in r²SCAN is usually too narrow, so it needn't be nearer the real one than the gap without."], "caution": "Some of these results are doubtful; see the notes after them.", "structure": {"origin_choice": 2, "cell": {"a": 4.443, "c": 9.967}, "sites": [["Ac", "2c", 0.25, 0.25, 0.3816], ["Cd", "2a", 0.75, 0.25, 0], ["Sb", "2c", 0.25, 0.25, 0.8108], ["O", "2b", 0.75, 0.25, 0.5]], "relaxed_in": "r²SCAN", "before_relaxation": {"source": "a calculated one from the Alexandria database", "space_group": "P4/nmm", "origin_choice": 2, "cell": {"a": 4.464, "c": 9.998}, "sites": [["Ac", "2c", 0.25, 0.25, 0.3821], ["Cd", "2a", 0.75, 0.25, 0], ["Sb", "2c", 0.25, 0.25, 0.808], ["O", "2b", 0.75, 0.25, 0.5]]}}, "values": {"formation_energy_eV_per_atom": -1.937, "energy_above_hull_meV_per_atom": 0, "cohesive_energy_eV_per_atom": 4.43, "band_gap_eV": 0.94, "gap_is_direct": true, "least_direct_gap_eV": 0.94, "density_g_per_cm3": 8.05, "volume_Å3_per_atom": 24.6, "magnetic_order": "none", "formation_energy_with_spin_orbit_eV_per_atom": -1.935, "band_gap_with_spin_orbit_eV": 0.7, "least_direct_gap_with_spin_orbit_eV": 0.7, "dimensions_of_bonding": 3, "is_polar": false, "nearest_neighbours_Å": {"Ac–O": 2.52, "Cd–Sb": 2.91}, "neighbours": {"Ac": "4 O at 2.52 Å, 4 Sb at 3.68 Å and 4 Ac at 3.93 Å [1 more Sb at 4.28 Å]", "Cd": "4 Sb at 2.91 Å and 4 Cd at 3.14 Å", "Sb": "4 Cd at 2.91 Å and 4 Ac at 3.68 Å [1 more Ac at 4.28 Å]", "O": "4 Ac at 2.52 Å [OAc₄ tetrahedron, angles 103 to 124°]"}, "lowest_mixture_of_other_formulas": [{"formula": "Ac2SbO2", "space_group": "Cmce", "share_of_atoms": 0.625, "formation_energy_eV_per_atom": -2.923, "structure_is_from": "our own calculations"}, {"formula": "Cd3Sb2", "space_group": "P4_2/nmc", "share_of_atoms": 0.312, "formation_energy_eV_per_atom": -0.087, "structure_is_by_analogy": true}, {"formula": "Cd", "share_of_atoms": 0.062}], "energy_above_that_mixture_meV_per_atom": -83}, "notes_on_the_results": {"notes": ["Through its 4 O, Ac shares edges with 4 Ac, and corners with 4 Ac (Ac–O–Ac 124°). That count leaves out Cd and Sb.", "The relaxed crystal is itself among the listed phases, one from Alexandria.", "No moments survive from a start with parallel spins.", "The band gap is direct, at Γ.", "Without spin–orbit coupling, a narrow gap in r²SCAN of a compound of Sb, Te, Hg or Tl can be too wide as well as too narrow."]}, "run_times": {"relaxation_and_ground_state": ["The learned potential PET-MAD, first guess at the structure, which DFT may not use (8 atoms): 11 s on 4 vCPUs (AMD EPYC).", "r²SCAN single point, 4 runs (8 atoms): from 13 s (64 k-points) to 47 s (75 k-points, spin-polarised) on 4 vCPUs (Intel Xeon), summing to 2.1 min.", "r²SCAN relaxation (8 atoms, 100 k-points, 6 steps): 54 s on 4 vCPUs (Intel Xeon).", "r²SCAN single point with band energies, 4 runs (8 atoms, 128 k-points): from 17 s (bands at 4 k-points) to 38 s (bands at 72 k-points) on 4 vCPUs (Intel Xeon), summing to 92 s.", "r²SCAN+SOC single point with band energies (8 atoms, 64 k-points, bands at 9 k-points): 1.9 min on 4 vCPUs (Intel Xeon).", "r²SCAN+SOC single point with band energies (8 atoms, 64 k-points, with a search for the band edges over many further k-points): 80 s on 16 vCPUs (AMD EPYC).", "Together these used 48 vCPU-minutes."]}}